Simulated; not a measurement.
{"formula": "CsLa(NH2)4", "space_group": "Cc", "property": "electric field gradients and quadrupole couplings", "method": {"name": "r²SCAN", "program": "dft", "known_error": "In our tests on 74 crystals, 83 quadrupole couplings of various elements lay typically 10% from the measured ones, and within 25% four times in five, though small ones can be far off."}, "notes": ["The gradients are for atoms at rest. Vzz is the tensor's principal value of largest size. A coupling is the size of eQVzz/h, for the isotope's tabulated quadrupole moment Q (Stone, IAEA, INDC(NDS)-0833, 2021). A site's number counts its element's sites in the structure's order.", "Our tests had no ²H, and no ¹⁴N in a molecule. Where water or a CH₃, NH₃ or NH₄ group turns, a measured coupling is an average, and can be far smaller.", "The remaining notes are on the crystal's structure and ground state.", "The gap in r²SCAN is typically 20 to 30% too narrow, by our tests."], "caution": "Some of these results are doubtful; see the notes after them.", "values": {"sites": {"Cs": {"Vzz_1e21_V_per_m2": 6.72, "asymmetry": 0.65, "isotope": "133Cs", "quadrupole_coupling_size_MHz": 0.557, "highest_NQR_line_MHz": 0.114}, "La": {"Vzz_1e21_V_per_m2": 3.01, "asymmetry": 0.58, "isotope": "139La", "quadrupole_coupling_size_MHz": 15.0, "highest_NQR_line_MHz": 3.1}, "N1": {"Vzz_1e21_V_per_m2": -6.72, "asymmetry": 0.89, "Vzz_axis": "at 88° to the line to its nearest atom, an H", "isotope": "14N", "quadrupole_coupling_size_MHz": 3.32, "highest_NQR_line_MHz": 3.23}, "N2": {"Vzz_1e21_V_per_m2": -6.96, "asymmetry": 0.87, "Vzz_axis": "at 89° to the line to its nearest atom, an H", "isotope": "14N", "quadrupole_coupling_size_MHz": 3.44, "highest_NQR_line_MHz": 3.33}, "N3": {"Vzz_1e21_V_per_m2": -6.72, "asymmetry": 0.88, "Vzz_axis": "at 89° to the line to its nearest atom, an H", "isotope": "14N", "quadrupole_coupling_size_MHz": 3.32, "highest_NQR_line_MHz": 3.22}, "N4": {"Vzz_1e21_V_per_m2": -6.91, "asymmetry": 0.89, "Vzz_axis": "at 90° to the line to its nearest atom, an H", "isotope": "14N", "quadrupole_coupling_size_MHz": 3.42, "highest_NQR_line_MHz": 3.32}, "H1": {"Vzz_1e21_V_per_m2": 3.85, "asymmetry": 0.13, "isotope": "2H", "quadrupole_coupling_size_MHz": 0.266, "highest_NQR_line_MHz": 0.208}, "H2": {"Vzz_1e21_V_per_m2": 3.84, "asymmetry": 0.09, "isotope": "2H", "quadrupole_coupling_size_MHz": 0.266, "highest_NQR_line_MHz": 0.205}, "H3": {"Vzz_1e21_V_per_m2": 3.85, "asymmetry": 0.13, "isotope": "2H", "quadrupole_coupling_size_MHz": 0.266, "highest_NQR_line_MHz": 0.208}, "H4": {"Vzz_1e21_V_per_m2": 3.6, "asymmetry": 0.11, "isotope": "2H", "quadrupole_coupling_size_MHz": 0.249, "highest_NQR_line_MHz": 0.193}, "H5": {"Vzz_1e21_V_per_m2": 3.62, "asymmetry": 0.1, "isotope": "2H", "quadrupole_coupling_size_MHz": 0.25, "highest_NQR_line_MHz": 0.194}, "H6": {"Vzz_1e21_V_per_m2": 3.86, "asymmetry": 0.1, "isotope": "2H", "quadrupole_coupling_size_MHz": 0.267, "highest_NQR_line_MHz": 0.206}, "H7": {"Vzz_1e21_V_per_m2": 3.75, "asymmetry": 0.13, "isotope": "2H", "quadrupole_coupling_size_MHz": 0.259, "highest_NQR_line_MHz": 0.203}, "H8": {"Vzz_1e21_V_per_m2": 3.78, "asymmetry": 0.12, "isotope": "2H", "quadrupole_coupling_size_MHz": 0.261, "highest_NQR_line_MHz": 0.204}}}, "structure": {"cell": {"a": 7.368, "b": 18.377, "c": 6.04, "beta": 112.4}, "sites": [["Cs", "4a", 0, 0.1889, 0], ["La", "4a", -0.014, 0.4288, 0.9968], ["N", "4a", 0.1839, 0.4572, 0.4355], ["N", "4a", 0.2231, 0.3414, 0.9326], ["N", "4a", 0.2814, 0.041, 0.0626], ["N", "4a", 0.278, 0.1649, 0.5843], ["H", "4a", 0.1372, 0.1798, 0.5526], ["H", "4a", 0.1489, 0.0159, 1.0199], ["H", "4a", 0.2124, 0.303, 0.8065], ["H", "4a", 0.1856, 0.4247, 0.5737], ["H", "4a", 0.2694, 0.0698, 0.9128], ["H", "4a", 0.3236, 0.4766, 0.4867], ["H", "4a", 0.353, 0.1801, 0.7587], ["H", "4a", 0.3484, 0.369, 0.9502]], "relaxed_in": "r²SCAN", "starting_structure": "a guess, made by putting other elements into another crystal's structure, and relaxing or resizing it with learned potentials"}, "ground_state": {"method": "r²SCAN", "program": "dft", "energy_above_hull_meV_per_atom": 0, "magnetic_order": "none"}, "notes_on_the_results": {"notes": ["By Löwdin's projections, N2's p orbital along the axis of Vzz holds 1.71 electrons, and the two across it 1.35 each on average; N3's p orbital along the axis of Vzz holds 1.68 electrons, and the two across it 1.36 each on average; N4's p orbital along the axis of Vzz holds 1.72 electrons, and the two across it 1.35 each on average. These counts move charge from anions to cations, so they compare only between sites with like neighbours, and to about 0.03 electron. In our tests such counts followed large changes of a gradient, but not always those of about 10%.", "Where the asymmetry is near 1, Vzz's sign and axis say little."]}, "run_times": {"this_property": ["r²SCAN single point with electric field gradients (28 atoms, 96 k-points): 13 s on 16 vCPUs (Intel Xeon).", "r²SCAN single point (28 atoms, 96 k-points): 29 s on 16 vCPUs (Intel Xeon).", "Together these used 11 vCPU-minutes."]}}